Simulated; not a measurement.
{"formula": "AgTi4Se8", "space_group": "F-43m", "property": "orbital make-up of the electronic states", "method": {"name": "r²SCAN, with Löwdin's projections of the states", "program": "our DFT code", "known_error": "In our tests on 61 crystals, our DFT code and VASP agreed within 0.05 eV on a centre and 1 point on a share nine times in ten, but another choice of orbitals often changes a share by 10 to 60% of itself, and typically moves a centre by 0.1 eV, or by 0.3 for an early metal's d and 0.7 for a metal's p."}, "notes": ["Our DFT code projects the states on free atoms' orbitals, made orthogonal by Löwdin's method, and our own script averages over energy, so counts and shares are approximate.", "A shell's centre is the mean energy of the middle 80% of its filled states, over all its element's atoms, and its marks are the means around their 10% and 90% points. Its count includes its share of the bonds, so a formally empty shell has one too.", "Energies are from the Fermi level, and states are counted down to −12 eV, or −17 for Ti 3d and Se 4p. A shell may have gaps between its marks, so its centre is a mean and needn't be a level. Weight in a distant band can pull a mark far out, and the centre too.", "Densities of states are of both spins, and are converged to about 5%, except beside narrow peaks and in dips. Those at the Fermi level are averaged over about 0.1 eV, so beside a steep edge they take in its tail.", "The rest of the states lies in shells that aren't named, such as most elements' outer s, or in no orbital, as between the atoms. Most metals' empty p shells aren't projected on, so their neighbours' counts and shares take in part of that weight.", "These states are calculated without spin–orbit coupling, which would split Se 4p."], "caution": "The crystal's structure or ground state is in some doubt; see the notes after the results.", "structure": {"cell": {"a": 10.633}, "sites": [["Ag", "4a", 0, 0, 0], ["Ti", "16e", 0.381, 0.381, 0.381], ["Se", "16e", 0.1369, 0.1369, 0.1369], ["Se", "16e", 0.621, 0.621, 0.621]], "relaxed_in": "r²SCAN", "starting_structure": "a calculated one from the Alexandria database"}, "values": {"filled_shells": {"Ag 4d": {"electrons_per_atom": 9.7, "centre_eV": -4.17, "lower_mark_eV": -5.3, "upper_mark_eV": -2.0}, "Ti 3d": {"electrons_per_atom": 2.6, "centre_eV": -2.93, "lower_mark_eV": null, "upper_mark_eV": -0.7}, "Se 4p": {"electrons_per_atom": 4.6, "centre_eV": -3.18, "lower_mark_eV": -5.0, "upper_mark_eV": -1.4}}, "states_at_the_fermi_level_per_eV_per_atom": 0.22, "mean_states_per_eV_per_atom_in_ranges_from_the_fermi_level": {"−1.5 to 0 eV": 0.33, "−0.3 to 0 eV": 0.26, "0 to 0.3 eV": 0.27, "0 to 1.5 eV": 1.01}, "shares_at_the_fermi_level_percent": {"Ti 3d": 84, "Se 4p": 12, "the rest": 3}, "states_at_the_fermi_level_per_eV_per_atom_of_its_element": {"Ag 4d": 0.014, "Ti 3d": 0.6, "Se 4p": 0.044}}, "ground_state": {"method": "r²SCAN", "program": "our DFT code", "energy_above_hull_meV_per_atom": 47, "magnetic_order": "antiferromagnetic", "kind_of_order_is_decided_in_this_method": false}, "notes_on_the_results": {"notes": ["Part of Ti 3d lies far down, among the s bands, which pull its lower mark down to −6.9 eV, so that isn't given as a value.", "Within 1.5 eV of the Fermi level the density of states, per eV and atom and averaged over about 0.1 eV, is highest (1.71) at +0.90 eV. It stays above half of that from +0.38 to +1.48 eV. Within 1.5 eV of the Fermi level it is lowest (0.089) at −0.30 eV.", "The remaining notes are on the crystal's structure and ground state.", "Another structure of this formula, one from Alexandria in space group R-3m, lies 10 meV per atom below the crystal.", "The magnetic order is undecided, since the lowest states are too close to rank with confidence. DFT often gives a metal weak moments that the real one lacks, so this one's may not be real.", "In its magnetic order, a distortion strains the crystal by up to 0.4% and shifts atoms by up to 0.08 Å, which is averaged out in the structure that is given."]}, "run_times": {"this_property": ["Our DFT code, r²SCAN single point with density of states (26 atoms, 100 k-points, 567-point k-mesh for the density of states, spin-polarised): 5.6 min on 16 vCPUs (Intel Xeon)."]}}